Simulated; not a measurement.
{"material": "amorphous Sb₂₅Si₂₀Ge₁₃Se₄₂", "nominal_atomic_percent": {"Ge": 13.0, "Sb": 25.0, "Se": 42.0, "Si": 20.0}, "how_its_cells_were_made": "A learned potential (a NEP) cooled 6 melts of about 100 atoms (starting temperature 1200 K) at 0.7 K/ps, under 0.3 GPa, and another, PET-MAD, annealed them. VASP, in r²SCAN+rVV10 without spin, then relaxed each glass's atoms and volume at 0 K. The melts were cooled under a load, which was chosen to bring six trial glasses near their measured densities. So fast a quench leaves more disorder than a real glass has, and the composition may really crystallise or unmix.", "cell": "Number 6 of 6. One cell's values scatter about the glass's.", "atoms_in_the_cell": {"Ge": 13, "Sb": 26, "Se": 43, "Si": 20}, "structure": {"method": "A learned potential's quench, last relaxed in r²SCAN+rVV10 by our DFT code.", "cubic_cell_side_angstrom": 14.372, "positions_angstrom": {"Ge": [[8.17, 13.95, 9.69], [0.95, 2.45, 6.33], [12.92, 14.01, 5.04], [7.85, 4.79, 5.1], [2.24, 4.4, 1.27], [2.29, 13.62, 5.6], [11.8, 13.3, 2.98], [13.55, 12.24, 8.43], [8.36, 14.14, 1.6], [10.43, 2.79, 2.7], [2.33, 13.58, 1.49], [13.41, 4.58, 9.44], [3.08, 3.6, 5.73]], "Sb": [[7.07, 5.92, 12.98], [2.83, 6.18, 6.14], [14.23, 1.71, 4.03], [7.81, 12.49, 3.63], [11.09, 0.17, 6.93], [11.59, 7.16, 1.86], [3.55, 2.73, 3.28], [3.45, 1.31, 9.76], [10.22, 13.02, 11.18], [12.3, 9.5, 5.31], [5.8, 1.15, 3.88], [13.78, 7.13, 5.91], [9.69, 8.72, 6.29], [11.18, 11.59, 7.34], [0.15, 12.01, 5.8], [10.35, 11.11, 3.35], [9.8, 2.55, 5.29], [1.39, 0.4, 7.92], [2.61, 11.17, 9.12], [4.43, 14.26, 14.32], [4.86, 13.14, 2.5], [8.38, 0.07, 5.69], [9.48, 10.79, 9.41], [11.52, 5.35, 5.5], [10.6, 6.77, 8.17], [12.51, 4.54, 2.7]], "Se": [[4.34, 12.29, 5.89], [7.38, 12.09, 8.47], [11.83, 8.35, 12.4], [2.48, 9.33, 7.24], [2.07, 3.03, 11.22], [0.35, 5.99, 13.66], [2.3, 13.81, 11.28], [5.6, 2.24, 0.02], [9.34, 6.68, 4.43], [13.48, 8.33, 3.18], [7.84, 13.03, 13.91], [11.28, 0.73, 13.92], [0.24, 9.47, 14.31], [6.08, 5.5, 3.52], [8.25, 9.88, 12.36], [0.2, 10.43, 9.66], [13.43, 3.69, 7.09], [2.48, 9.81, 3.58], [10.32, 10.53, 0.81], [6.51, 9.9, 1.35], [13.54, 12.4, 12.34], [8.41, 3.64, 1.68], [13.52, 12.57, 1.48], [1.65, 6.0, 3.08], [6.35, 0.23, 11.16], [8.94, 6.93, 0.19], [7.32, 5.62, 7.37], [5.57, 8.73, 10.28], [5.77, 9.0, 5.33], [13.32, 1.33, 10.59], [4.24, 5.51, 0.18], [5.77, 4.04, 10.46], [13.15, 7.06, 8.63], [2.18, 7.79, 11.36], [3.77, 5.98, 8.55], [3.79, 10.85, 12.96], [8.73, 2.67, 12.2], [8.93, 6.27, 10.98], [0.48, 1.2, 14.04], [8.11, 1.73, 8.53], [11.52, 4.7, 12.87], [11.0, 3.65, 9.22], [4.91, 2.68, 7.03]], "Si": [[8.2, 10.85, 0.06], [0.92, 1.17, 11.8], [4.78, 7.06, 4.55], [7.04, 1.77, 1.71], [1.69, 7.86, 13.59], [10.09, 4.17, 11.18], [5.08, 9.25, 14.04], [3.6, 7.65, 0.57], [12.7, 13.5, 10.45], [10.61, 0.58, 1.73], [13.19, 7.67, 14.18], [7.2, 2.25, 10.54], [3.57, 9.59, 11.04], [10.36, 6.69, 12.8], [3.76, 10.12, 5.51], [13.23, 13.92, 14.03], [2.12, 0.54, 3.47], [6.46, 8.42, 12.36], [3.21, 7.71, 2.89], [5.48, 4.56, 8.2]]}}, "density": {"method": "The volume that VASP's r²SCAN+rVV10 gave after the learned potential's quench.", "known_error": "It was about 4% under the measured density in 32 chalcogenide glasses and films.", "g_per_cm3": 4.51}, "thermal_conductivity": {"method": "Calculated by the harmonic theory of Allen and Feldman, in r²SCAN+rVV10 without spin, by our plane-wave PAW DFT code. That relaxed the cell's atoms again at its volume, to 0.003 eV/Å, and found its force constants by perturbation theory, at 300 eV and Γ. They were interpolated to 4×4×4 wavevectors. The long-ranged forces of the Born charges are left out in this cell, where the filled and empty levels at that k-point, which may be a defect's, lie within 0.5 eV, and the levels there are smeared by 0.05 eV. A mode's diffusivity sums its couplings to the others by the heat flux, and we gave that sum's delta function a Gaussian's standard deviation of 0.43 meV, which is four spacings of the lower half of the modes. The modes have Bose–Einstein statistics, and the structure is frozen at every temperature. Anharmonicity, the long free paths of sound waves, any electrons' heat and a film's interfaces are left out.", "known_error": "It usually reads low, and it failed its check on changes. For about 35 chalcogenide glasses and films at room temperature, it gave a median of about 0.75 of the measured value, and 0.6 to 1.15 for eight in ten. Most bulk selenides read about 0.7, as did Ge₂Sb₂Te₅, the best-measured film, while one laboratory's films and two Te-rich glasses mostly read high. It followed the changes among bulk Ge–Ga–Se glasses, but among like tellurides it did worse than assuming none. Other temperatures are unchecked, and many such glasses soften or crystallise below 600 K.", "at_300_k_w_per_m_k": 0.154, "along_x_y_and_z_at_300_k_w_per_m_k": [0.174, 0.133, 0.154], "by_temperature_w_per_m_k": {"100 K": 0.139, "150 K": 0.147, "200 K": 0.151, "250 K": 0.153, "300 K": 0.154, "400 K": 0.155, "500 K": 0.155, "600 K": 0.156}}, "run_times": ["r²SCAN+rVV10 relaxation, perturbation theory and Allen–Feldman sums in our DFT code (102 atoms): 900 s on 16 vCPUs (AMD EPYC)."]}